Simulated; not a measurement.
{"material": "amorphous SiO₂/largely crystalline HfO₂ with an oxide layer of 50% Ge and 50% In", "family": "dipole layers between amorphous silica and largely crystalline hafnia", "design": {"dopant": "In", "codopant": "Ge", "share": 50}, "added_cations_1e14_per_cm2": {"Ge": 3.63, "In": 3.63}, "method": "Learned potentials made this structure. NEP89 quenched the two films, and PET-MAD relaxed them, and then, with every mass set to 25 u, melted the middle of the stack at 5000 K, held it at 3200 K for 4.5 ps, cooled it to 1400 K in 9 ps and then to 100 K, and relaxed it. r²SCAN at 500 eV (PAW, Γ point, dipole correction) then relaxed it for up to 12 steps, towards 0.12 eV/Å. Atoms tagged 0 stayed where the potentials put them, and those tagged 2 moved as one body. The undoped stacks' and crystalline oxides' values were calculated beforehand in the DFT code, with the same PAW files. A threshold shift is the vacuum step of a blank, which is the same stack with a layer of HfO₂, less this stack's.", "check_against_measurements": "This method missed its check: for six elements, differences between mean shifts were 0.32 V off, where 0.25 was allowed and predicting no change gives 0.44. That supports a large change's direction, and not its size. The other quantities are unchecked. No measured shift was compared for Ge. No measured shift was compared for In.", "limits": "There is no silicon channel, gate metal or fixed charge, and the layer was put at the interface by hand. The potentials have no explicit long-range electrostatics. PET-MAD's energies favour large dipoles more than r²SCAN's do, so it probably exaggerates differences between layers. The slab's free faces can set its gap. The melt's height is fixed by an assumed volume for each oxide, which the added thickness mostly repeats.", "note": "This is one small glass. Its step scatters from glass to glass by 0.6 to 1.2 V, depending on the layer, so only the mean of many is a prediction. A state's shares are as the DFT code divides it among the atoms, and another division would give other shares.", "zero_of_the_shifts": "The blank only adds HfO₂ to HfO₂, which should shift nothing, yet its vacuum step lies 0.26 ± 0.05 V from that of the stack with no layer, for an unknown cause. So the zero of these shifts is unsure by about that much, and those from the blank were mostly more negative than the measured ones. This layer's mean shift is negative from the blank and positive from the stack with no layer, so the calculation doesn't show which way it moves a threshold.", "threshold_shift_of_all_cells_V": {"mean": -0.031, "standard_error": 0.067, "cells": 126, "mean_from_the_stack_with_no_layer": 0.234}, "r2SCAN": {"vacuum_step_hafnia_less_silica_eV": -0.362, "slab_gap_eV": 3.583, "highest_filled_state_shares": {"Si": 0.0, "O": 0.96, "Hf": 0.04, "In": 0.0, "Ge": 0.0}, "lowest_empty_state_shares": {"Si": 0.03, "O": 0.59, "Hf": 0.09, "In": 0.22, "Ge": 0.07}, "threshold_shift_V": -1.504, "largest_force_left_eV_per_angstrom": 0.051, "dopants": {"Ge": {"effective_coordination_number": 4.2, "oxygen_bond_angstrom": 1.781, "share_of_its_oxygens_on_Si": 0.25, "share_of_its_oxygens_on_Hf": 0.69}, "In": {"effective_coordination_number": 5.12, "oxygen_bond_angstrom": 2.137, "share_of_its_oxygens_on_Si": 0.1, "share_of_its_oxygens_on_Hf": 0.8}}, "Si_O_Si_bridges": 44, "oxygens_on_one_Si": 8, "O_O_bonds": 0}, "structure_from_the_learned_potentials": {"cell_angstrom": [10.5, 10.5, 29.0], "elements": "Si O O O O Si O Si O O O O O O O O Si O O O O Si Si O Si Si Si Si O O O O O O O O O Si O O O Si Si O O O Si O Si Si Si Si O O Si O O O O O O O Si Si O O Si Si O Si O O O O O O O Hf O O O O O O Hf Hf Hf Hf Hf Hf Hf O O Hf Hf Hf Hf Hf Hf Hf Hf Hf Hf O O O O O Hf O O O Hf O O Hf O O O O O O O O O O O O O Hf O O Hf O O O O O Hf O O O O O In O O In O O Ge Ge Ge O O O O In O O O O O O In Ge", "tags": "0000011001100101111111111000100010000001101111100111010010010100111111102211121211121211122221211111122122122111212211122212221222112222111221121111111111111111111111", "positions_angstrom": [[9.438, 1.567, 7.292], [3.667, 6.087, 7.452], [10.252, 8.343, 5.672], [7.912, 2.169, 7.445], [0.241, 3.894, 8.573], [0.368, 7.166, 11.427], [5.448, 9.339, 15.982], [0.986, 3.529, 7.2], [6.335, 0.138, 7.207], [6.942, 5.656, 11.37], [6.849, 2.994, 11.462], [3.45, 8.221, 8.975], [4.907, 9.695, 5.315], [1.726, 2.083, 10.53], [9.073, 8.654, 8.171], [2.929, 2.777, 12.859], [2.053, 3.521, 14.007], [4.38, 1.745, 11.087], [0.722, 3.958, 13.171], [6.028, 8.171, 11.764], [1.386, 8.338, 11.888], [10.095, 5.06, 13.473], [9.473, 5.855, 16.244], [0.829, 5.868, 10.508], [10.214, 5.015, 9.618], [6.342, 1.71, 7.562], [2.511, 9.424, 8.385], [1.383, 8.343, 5.875], [10.166, 6.449, 12.693], [2.467, 2.821, 7.322], [5.47, 8.047, 7.255], [5.261, 2.635, 6.746], [2.027, 2.601, 15.342], [9.355, 0.16, 6.512], [1.267, 4.969, 6.526], [10.402, 2.577, 6.436], [9.43, 6.233, 8.912], [3.481, 10.419, 5.727], [10.253, 1.352, 8.686], [1.766, 10.28, 9.465], [5.18, 6.53, 9.599], [2.72, 5.62, 6.205], [6.44, 9.634, 12.412], [9.115, 4.245, 10.567], [6.055, 1.898, 9.156], [5.99, 3.82, 15.28], [2.872, 1.704, 11.667], [7.583, 8.795, 5.926], [6.082, 9.27, 6.391], [5.968, 1.738, 10.756], [6.318, 7.003, 10.671], [8.902, 7.661, 9.367], [2.229, 6.995, 5.441], [0.023, 0.192, 11.207], [9.071, 9.065, 6.582], [2.196, 9.582, 5.156], [2.414, 0.243, 12.259], [1.453, 8.596, 7.481], [3.56, 4.339, 5.539], [7.354, 7.692, 9.668], [3.37, 10.364, 7.367], [9.73, 8.038, 10.682], [4.518, 7.212, 8.264], [3.714, 2.834, 6.225], [1.696, 7.814, 16.322], [8.569, 4.385, 13.084], [1.015, 9.904, 12.268], [7.819, 4.306, 11.536], [5.193, 10.101, 13.359], [0.723, 0.929, 9.926], [6.573, 0.326, 11.286], [3.457, 1.497, 5.296], [0.186, 9.772, 21.817], [3.691, 1.998, 22.025], [3.043, 4.745, 14.547], [0.164, 8.381, 18.369], [5.598, 0.63, 19.989], [7.189, 0.526, 23.406], [5.255, 5.801, 19.659], [7.185, 9.771, 21.819], [1.834, 0.614, 20.05], [8.963, 2.762, 16.133], [2.01, 3.323, 20.142], [5.437, 6.932, 23.837], [7.156, 4.692, 19.73], [3.689, 0.524, 23.404], [7.872, 2.939, 14.651], [7.262, 9.976, 19.688], [1.046, 9.642, 15.858], [1.937, 8.363, 22.302], [8.938, 3.116, 22.321], [8.936, 4.49, 23.791], [1.939, 1.676, 23.841], [8.872, 7.356, 18.49], [5.438, 8.362, 22.301], [0.246, 9.871, 19.744], [2.005, 1.937, 18.58], [5.363, 2.03, 18.565], [1.952, 7.362, 18.416], [3.516, 4.766, 19.558], [3.778, 9.854, 19.756], [7.187, 5.782, 23.416], [3.687, 5.783, 23.415], [5.48, 8.644, 20.17], [8.937, 6.931, 23.837], [5.436, 9.737, 23.768], [7.252, 8.598, 18.238], [1.935, 4.49, 23.79], [5.439, 3.114, 22.322], [3.711, 0.783, 18.365], [10.416, 5.405, 15.01], [0.944, 0.332, 17.546], [0.187, 5.782, 23.414], [7.311, 5.984, 18.054], [3.686, 4.522, 21.836], [0.188, 0.526, 23.405], [7.0, 0.73, 17.8], [5.049, 1.616, 16.442], [8.93, 8.653, 20.219], [0.186, 4.524, 21.835], [5.437, 4.49, 23.79], [7.188, 4.524, 21.835], [2.008, 8.585, 20.158], [0.188, 2.001, 22.026], [8.94, 9.735, 23.77], [1.936, 6.932, 23.835], [9.011, 1.732, 13.453], [3.688, 7.246, 22.02], [0.187, 7.245, 22.018], [8.938, 8.361, 22.302], [1.699, 5.826, 19.76], [8.783, 3.4, 20.16], [1.94, 3.114, 22.321], [8.939, 1.674, 23.843], [7.187, 7.245, 22.019], [7.19, 2.0, 22.027], [8.933, 5.898, 19.936], [5.408, 3.33, 20.172], [10.482, 4.488, 19.608], [5.44, 1.675, 23.844], [1.939, 9.737, 23.77], [10.14, 5.533, 17.716], [9.103, 0.491, 19.301], [3.683, 9.771, 21.817], [3.327, 6.476, 15.685], [6.594, 3.661, 17.924], [8.099, 5.069, 15.712], [5.513, 7.388, 18.286], [7.214, 0.95, 14.924], [9.509, 10.35, 15.788], [6.232, 0.367, 16.231], [6.579, 4.967, 16.635], [4.252, 9.301, 14.614], [0.244, 9.89, 13.727], [3.916, 7.685, 14.183], [3.648, 3.285, 18.037], [3.063, 5.811, 17.697], [3.996, 3.218, 15.81], [3.68, 8.438, 18.25], [0.241, 2.883, 18.329], [5.346, 6.22, 16.459], [9.113, 7.395, 16.411], [7.882, 9.495, 13.194], [2.796, 10.147, 15.113], [9.42, 1.376, 17.464], [8.917, 0.122, 14.115]]}, "structure_after_r2SCAN": {"cell_angstrom": [10.5, 10.5, 29.0], "elements": "Si O O O O Si O Si O O O O O O O O Si O O O O Si Si O Si Si Si Si O O O O O O O O O Si O O O Si Si O O O Si O Si Si Si Si O O Si O O O O O O O Si Si O O Si Si O Si O O O O O O O Hf O O O O O O Hf Hf Hf Hf Hf Hf Hf O O Hf Hf Hf Hf Hf Hf Hf Hf Hf Hf O O O O O Hf O O O Hf O O Hf O O O O O O O O O O O O O Hf O O Hf O O O O O Hf O O O O O In O O In O O Ge Ge Ge O O O O In O O O O O O In Ge", "tags": "0000011001100101111111111000100010000001101111100111010010010100111111102211121211121211122221211111122122122111212211122212221222112222111221121111111111111111111111", "positions_angstrom": [[9.438, 1.567, 7.292], [3.667, 6.087, 7.452], [10.252, 8.343, 5.672], [7.912, 2.169, 7.445], [0.241, 3.894, 8.573], [0.253, 7.111, 11.508], [5.093, 9.163, 15.868], [0.986, 3.529, 7.2], [6.335, 0.138, 7.207], [6.882, 5.6, 11.297], [6.705, 2.935, 11.415], [3.45, 8.221, 8.975], [4.907, 9.695, 5.315], [1.618, 2.068, 10.528], [9.073, 8.654, 8.171], [2.765, 2.795, 12.814], [1.758, 3.399, 13.938], [4.242, 1.709, 11.067], [0.455, 3.879, 13.095], [5.837, 8.069, 11.691], [1.252, 8.303, 11.977], [9.84, 4.966, 13.468], [9.005, 5.643, 16.224], [0.731, 5.814, 10.593], [10.162, 4.985, 9.634], [6.342, 1.71, 7.562], [2.511, 9.424, 8.385], [1.383, 8.343, 5.875], [10.016, 6.394, 12.76], [2.467, 2.821, 7.322], [5.47, 8.047, 7.255], [5.261, 2.635, 6.746], [1.653, 2.373, 15.176], [9.355, 0.16, 6.512], [1.267, 4.969, 6.526], [10.402, 2.577, 6.436], [9.43, 6.233, 8.912], [3.481, 10.419, 5.727], [10.253, 1.352, 8.686], [1.764, 10.27, 9.47], [5.167, 6.453, 9.534], [2.72, 5.62, 6.205], [6.166, 9.526, 12.374], [9.015, 4.191, 10.516], [5.987, 1.838, 9.142], [5.557, 3.589, 15.244], [2.741, 1.679, 11.671], [7.583, 8.795, 5.926], [6.082, 9.27, 6.391], [5.828, 1.674, 10.737], [6.264, 6.943, 10.622], [8.865, 7.65, 9.365], [2.229, 6.995, 5.441], [-0.089, 0.125, 11.142], [9.071, 9.065, 6.582], [2.196, 9.582, 5.156], [2.225, 0.245, 12.292], [1.453, 8.596, 7.481], [3.56, 4.339, 5.539], [7.312, 7.678, 9.657], [3.37, 10.364, 7.367], [9.643, 7.985, 10.721], [4.518, 7.212, 8.264], [3.714, 2.834, 6.225], [1.19, 7.647, 16.266], [8.345, 4.302, 13.039], [0.837, 9.878, 12.285], [7.705, 4.224, 11.477], [4.85, 9.91, 13.25], [0.676, 0.884, 9.924], [6.365, 0.246, 11.284], [3.457, 1.497, 5.296], [-0.387, 9.472, 21.79], [3.117, 1.698, 21.998], [2.64, 4.617, 14.608], [-0.384, 8.127, 18.353], [5.071, 0.331, 19.926], [6.616, 0.226, 23.379], [4.708, 5.519, 19.643], [6.612, 9.472, 21.792], [1.279, 0.338, 20.026], [8.511, 2.552, 16.113], [1.467, 3.054, 20.124], [4.864, 6.633, 23.81], [6.612, 4.405, 19.709], [3.115, 0.224, 23.378], [7.481, 2.828, 14.61], [6.734, 9.703, 19.664], [0.663, 9.503, 15.779], [1.364, 8.063, 22.275], [8.365, 2.816, 22.294], [8.363, 4.19, 23.764], [1.366, 1.376, 23.814], [8.327, 7.098, 18.472], [4.865, 8.063, 22.274], [-0.3, 9.593, 19.741], [1.477, 1.676, 18.574], [4.839, 1.752, 18.527], [1.386, 7.096, 18.38], [2.966, 4.504, 19.545], [3.224, 9.579, 19.73], [6.614, 5.482, 23.389], [3.114, 5.483, 23.388], [4.908, 8.352, 20.148], [8.364, 6.632, 23.81], [4.863, 9.437, 23.741], [6.695, 8.334, 18.222], [1.362, 4.19, 23.763], [4.865, 2.814, 22.295], [3.175, 0.532, 18.359], [10.017, 5.207, 15.039], [0.464, 0.116, 17.486], [-0.386, 5.482, 23.388], [6.8, 5.705, 18.042], [3.112, 4.222, 21.809], [-0.385, 0.226, 23.378], [6.537, 0.516, 17.737], [4.518, 1.363, 16.407], [8.371, 8.374, 20.195], [-0.387, 4.224, 21.808], [4.864, 4.191, 23.763], [6.615, 4.224, 21.808], [1.456, 8.299, 20.125], [-0.385, 1.701, 21.999], [8.367, 9.435, 23.742], [1.363, 6.632, 23.808], [8.654, 1.635, 13.411], [3.114, 6.946, 21.993], [-0.387, 6.946, 21.991], [8.365, 8.061, 22.275], [1.149, 5.559, 19.73], [8.218, 3.114, 20.11], [1.366, 2.815, 22.294], [8.365, 1.375, 23.816], [6.614, 6.945, 21.992], [6.616, 1.7, 22.0], [8.394, 5.624, 19.922], [4.861, 3.032, 20.141], [9.936, 4.221, 19.596], [4.867, 1.375, 23.817], [1.365, 9.437, 23.743], [9.652, 5.319, 17.704], [8.576, 0.216, 19.279], [3.11, 9.471, 21.79], [2.872, 6.364, 15.685], [6.035, 3.411, 17.882], [7.642, 4.855, 15.674], [4.96, 7.115, 18.287], [6.781, 0.853, 14.842], [9.099, 10.167, 15.715], [5.802, 0.225, 16.135], [6.106, 4.734, 16.603], [3.904, 9.11, 14.515], [-0.051, 9.86, 13.671], [3.542, 7.486, 14.136], [3.115, 3.035, 18.019], [2.547, 5.581, 17.67], [3.551, 3.064, 15.858], [3.125, 8.185, 18.209], [-0.29, 2.631, 18.31], [4.858, 5.979, 16.441], [8.58, 7.161, 16.402], [7.587, 9.366, 13.17], [2.437, 9.922, 15.037], [8.9, 1.137, 17.447], [8.576, 0.03, 14.062]]}, "run_times": ["melt and quench of 2 cells with the learned potential PET-MAD, 64 runs (166 atoms): 2,093 to 8,731 s each on 4 vCPUs (AMD EPYC, Intel Xeon).", "r²SCAN relaxation, 128 runs (166 atoms): 123 to 1,197 s each on 16 vCPUs (AMD EPYC, Intel Xeon).", "HSE06 single point, 4 runs (166 atoms): 577 to 977 s each on 16 vCPUs (AMD EPYC, Intel Xeon)."]}